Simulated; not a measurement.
{"formula": "C6H8Cl2N4S2", "space_group": "P2_1/c", "property": "Bader charges", "method": {"name": "r²SCAN+rVV10, with Bader's analysis of the density", "program": "our DFT code", "known_error": "In our tests on over 100 crystals, our DFT code's and VASP's mean charges of an element differed by 0.01 e in the median, and by about 0.3 e at most, in perchlorates, where our DFT code's match a calculation with all the electrons."}, "notes": ["Sites are numbered by element in the order of the structure's list, and are given only where an element's atoms differ by 0.05 e or more.", "A Bader charge is not an oxidation state: in a salt it's usually smaller, and in an alloy it also counts how the atoms share the space.", "Our own script averages the atoms' charges, and gives any maximum of the density on a bond between two like atoms of a non-metal or metalloid to those atoms.", "The remaining notes are on the crystal's structure and ground state.", "In a crystal of molecules, the gap in r²SCAN+rVV10 was typically 35 to 45% narrower than by G₀W₀ in our tests."], "values": {"mean_charges_e": {"C": 0.45, "H": 0.41, "N": -1.33, "S": 0.42, "Cl": -0.76}, "charges_of_unlike_sites_e": {"C1": 1.08, "C2": 0.46, "C3": -0.19, "H1": 0.5, "H2": 0.49, "H3": 0.51, "H4": 0.15}, "mean_basin_volumes_Å3": {"C": 9.1, "H": 3.5, "N": 14.1, "S": 22.3, "Cl": 33.6}}, "structure": {"cell": {"a": 4.739, "b": 9.107, "c": 11.778, "beta": 99.59}, "sites": [["C", "4e", 0.0285, 0.2062, 0.1048], ["C", "4e", 0.0424, 0.0753, 0.51], ["C", "4e", 0.2296, 0.1544, 0.4591], ["H", "4e", 0.0446, 0.0125, 0.1882], ["H", "4e", 0.1997, 0.6447, 0.2734], ["H", "4e", 0.2137, 0.6204, 0.8573], ["H", "4e", 0.3476, 0.1216, 0.3924], ["N", "4e", 0.0526, 0.6127, 0.3221], ["N", "4e", 0.0729, 0.6568, 0.9097], ["S", "4e", 0.2665, 0.1682, 0.0122], ["Cl", "4e", 0.4245, 0.6325, 0.7148]], "relaxed_in": "r²SCAN+rVV10", "starting_structure": "a measured one from the Crystallography Open Database"}, "ground_state": {"method": "r²SCAN+rVV10", "program": "our DFT code", "energy_above_hull_meV_per_atom": 169, "magnetic_order": "none"}, "notes_on_the_results": {"notes": ["The remaining notes are on the crystal's structure and ground state.", "Its volume ends 5% smaller than in the measured structure from which it began. The calculation leaves out thermal and zero-point expansion."]}, "run_times": {"this_property": ["Our DFT code, r²SCAN+rVV10 single point with Bader charges (44 atoms, 84 k-points): 21 s on 16 vCPUs (AMD EPYC)."]}}